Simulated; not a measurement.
{"formula": "ScPtAg", "space_group": "Cmcm", "property": "electric field gradients and quadrupole couplings", "method": {"name": "r²SCAN", "program": "dft", "known_error": "These runs use's own PAW data, which differ from the ground state's."}, "notes": ["The gradients are for atoms at rest. Vzz is the tensor's principal value of largest size. A coupling is the size of eQVzz/h, for the isotope's tabulated quadrupole moment Q (Stone, IAEA, INDC(NDS)-0833, 2021).", "Spin–orbit coupling is left out, which can move the gradients at and beside Pt. In our tests it moved some heavy elements' by next to nothing, and Bi's in Bi₂Se₃ by over half.", "We haven't compared a gradient at Pt with measurement, so the known error doesn't cover it."], "caution": "Some of these results are doubtful; see the notes after them.", "values": {"sites": {"Sc": {"Vzz_1e21_V_per_m2": 1.85, "asymmetry": 1.0, "isotope": "45Sc", "quadrupole_coupling_size_MHz": 9.85, "highest_NQR_line_MHz": 1.88}, "Pt": {"Vzz_1e21_V_per_m2": 16.6, "asymmetry": 0.52, "Vzz_axis": "along a"}, "Ag": {"Vzz_1e21_V_per_m2": -2.08, "asymmetry": 0.36}}}, "structure": {"cell": {"a": 3.458, "b": 13.921, "c": 4.358}, "sites": [["Sc", "4c", 0, 0.0878, 0.25], ["Pt", "4c", 0, 0.429, 0.25], ["Ag", "4c", 0, 0.7603, 0.25]], "relaxed_in": "r²SCAN", "starting_structure": "a calculated one from the Alexandria database"}, "ground_state": {"method": "r²SCAN", "program": "dft", "energy_above_hull_meV_per_atom": 55, "magnetic_order": "none"}, "notes_on_the_results": {"notes": ["By Löwdin's projections in the DFT code, Pt's d orbitals hold 9.08 electrons, and dxy + dx²−y² − (dxz + dyz)/2 − dz² is 0.00, with z along the axis of Vzz. These counts move charge from anions to cations, so they compare only between sites with like neighbours, and to about 0.03 electron. A positive imbalance makes Vzz more positive, but uneven p orbitals, which aren't counted, often outweigh it.", "The gradient at Pt is what is left of large parts that cancel.", "At Sc and Ag, a coarser mesh of k-points may change the gradient by up to a quarter, or by 0.04 × 10²¹ V/m² where it is small.", "Where the asymmetry is near 1, Vzz's sign and axis say little."]}, "run_times": {"this_property": ["r²SCAN single point with electric field gradients (6 atoms, 3,840 k-points): 2.5 min on 4 vCPUs (Intel Xeon).", "r²SCAN single point with electric field gradients on a coarser k-mesh as a check (6 atoms, 1,728 k-points): 26 s on 4 vCPUs (Intel Xeon).", "r²SCAN single point (6 atoms, 900 k-points): 28 s on 4 vCPUs (AMD EPYC).", "Together these used 14 vCPU-minutes."]}}